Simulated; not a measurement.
{"formula": "Na4Pu3HfTe8", "space_group": "R-3m", "property": "orbital make-up of the electronic states", "method": {"name": "r²SCAN+rVV10, with Löwdin's projections of the states", "program": "our DFT code", "known_error": "In our tests on 61 crystals, our DFT code and VASP agreed within 0.05 eV on a centre and 1 point on a share nine times in ten, but another choice of orbitals often changes a share by 10 to 60% of itself, and typically moves a centre by 0.1 eV, or by 0.3 for an early metal's d and 0.7 for a metal's p."}, "notes": ["Our DFT code projects the states on free atoms' orbitals, made orthogonal by Löwdin's method, and our own script averages over energy, so counts and shares are approximate.", "A shell's centre is the mean energy of the middle 80% of its filled states, over all its element's atoms, and its marks are the means around their 10% and 90% points. Its count includes its share of the bonds, so a formally empty shell has one too.", "Energies are from the Fermi level, and states are counted down to −12 eV, or −17 for Pu 6d, Hf 5d, Te 5s and Te 5p. A shell may have gaps between its marks, so its centre is a mean and needn't be a level. Weight in a distant band can pull a mark far out, and the centre too.", "In reality the 5f states of Pu are much changed by spin–orbit coupling and by correlation, which are left out, so their figures are only a rough guide.", "Densities of states are of both spins, and are converged to about 5%, except beside narrow peaks and in dips. Those at the Fermi level are averaged over about 0.1 eV, so beside a steep edge they take in its tail.", "The rest of the states lies in shells that aren't named, such as most elements' outer s, or in no orbital, as between the atoms. Most metals' empty p shells aren't projected on, so their neighbours' counts and shares take in part of that weight.", "The d shell of Pu is wide enough to take in part of the neighbours' states, so its weight in the filled states and at the Fermi level can be too high.", "These states are calculated without spin–orbit coupling, which would split Hf 5d and Te 5p.", "The remaining notes are on the crystal's structure and ground state.", "A partly filled 5f shell has several states in r²SCAN, and a calculation can end in one that is up to 0.1 eV per atom above the lowest, with another gap and another ranking of the magnetic orders. In our tests, r²SCAN's volumes for metals with moments on plutonium ran from 6% too small to 10% too large.", "The ground state's moments on plutonium are the spins alone, without the orbital moments that spin–orbit coupling brings. The real moments on plutonium, and their order, may be quite different, and in many such metals they vanish.", "r²SCAN+rVV10 can give a metal moments that are too large, or that the real one lacks, and can choose the wrong order."], "caution": "The crystal's structure or ground state is in some doubt; see the notes after the results.", "values": {"filled_shells": {"Pu 6d": {"electrons_per_atom": 2.0, "centre_eV": null, "lower_mark_eV": null, "upper_mark_eV": -2.2}, "Pu 5f": {"electrons_per_atom": 5.5, "centre_eV": -1.0, "lower_mark_eV": -2.0, "upper_mark_eV": -0.5}, "Hf 5d": {"electrons_per_atom": 2.6, "centre_eV": null, "lower_mark_eV": null, "upper_mark_eV": -2.0}, "Te 5s": {"electrons_per_atom": 1.7, "centre_eV": -11.47, "lower_mark_eV": -11.9, "upper_mark_eV": -10.3}, "Te 5p": {"electrons_per_atom": 4.6, "centre_eV": -3.05, "lower_mark_eV": -4.4, "upper_mark_eV": -1.9}}, "states_at_the_fermi_level_per_eV_per_atom": 0.53, "mean_states_per_eV_per_atom_in_ranges_from_the_fermi_level": {"−1.5 to 0 eV": 0.64, "−0.3 to 0 eV": 0.21, "0 to 0.3 eV": 0.55, "0 to 1.5 eV": 0.53}, "shares_at_the_fermi_level_percent": {"Pu 5f": 80, "Pu 6d": 8, "Hf 5d": 6, "Te 5p": 3, "the rest": 2}, "states_at_the_fermi_level_per_eV_per_atom_of_its_element": {"Pu 6d": 0.22, "Pu 5f": 2.26, "Hf 5d": 0.52, "Te 5s": 0.004, "Te 5p": 0.036}}, "structure": {"cell": {"a": 8.873, "c": 22.134}, "sites": [["Na", "3a", 0, 0, 0], ["Na", "9e", 0.5, 0, 0], ["Pu", "9d", 0.5, 0, 0.5], ["Hf", "3b", 0, 0, 0.5], ["Te", "6c", 0, 0, 0.2486], ["Te", "18h", 0.1555, 0.8445, 0.5771]], "relaxed_in": "r²SCAN+rVV10", "starting_structure": "a calculated one from the Alexandria database"}, "ground_state": {"method": "r²SCAN+rVV10", "program": "our DFT code", "energy_above_hull_meV_per_atom": 6, "magnetic_order": "ferromagnetic", "kind_of_order_is_decided_in_this_method": false}, "notes_on_the_results": {"notes": ["Part of Pu 6d lies far down, among the s bands, which pull its lower mark down to −11.5 eV, and can pull its centre too, which comes out at −4.48 eV, so neither is given as a value.", "Part of Hf 5d lies far down, among the s bands, which pull its lower mark down to −8.6 eV, and can pull its centre too, which comes out at −3.71 eV, so neither is given as a value.", "Within 1.5 eV of the Fermi level the density of states, per eV and atom and averaged over about 0.1 eV, is highest (1.65) at −0.60 eV. It stays above half of that from −0.72 to −0.53 eV. Unaveraged, it is under 0.002, as in a gap or a very light band, from about −0.47 to −0.12 eV.", "The remaining notes are on the crystal's structure and ground state.", "The magnetic order is undecided, since the lowest states are too close to rank with confidence.", "The ground state's Fermi level lies about 0.1 eV above a gap of about 0.4 eV, with 1 electron between them for every 16 atoms. DFT can miss strong correlation in the 5f bands of plutonium, so the real states at the Fermi level may be quite different.", "Spin–orbit coupling takes the ground state's density of states at the Fermi level from 0.53 to 0.90 per eV per atom. So large a change may come from a sharp peak, and is then unreliable."]}, "run_times": {"this_property": ["Our DFT code, r²SCAN+rVV10 single point with density of states (16 atoms, 5×5×5 k-mesh, 9×9×9 k-mesh for the density of states, spin-polarised): 3.2 min on 16 vCPUs (Intel Xeon)."]}}